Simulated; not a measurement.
{"formula": "Sr3MnN3", "space_group": "P6_3/m", "property": "electric field gradients and quadrupole couplings", "method": {"name": "r²SCAN", "program": "dft", "known_error": "In our tests on 74 crystals, none a known magnet or with a U, 83 quadrupole couplings lay typically 10% from the measured ones, but small ones can be far off, and in four salts with nearly degenerate d orbitals Fe's Mössbauer splittings were mostly 1.6 to 3 times too large."}, "notes": ["The gradients are for atoms at rest. Vzz is the tensor's principal value of largest size. A coupling is the size of eQVzz/h, for the isotope's tabulated quadrupole moment Q (Stone, IAEA, INDC(NDS)-0833, 2021).", "The gradients are those of the magnetic state, whose order, uneven filling of the orbitals or slight distortion can give a site a gradient or an asymmetry that the structure's symmetry forbids. Where it makes a site's atoms differ, the largest is given. An NQR line leaves out the hyperfine field of that order, which would split it.", "The remaining notes are on the crystal's structure and ground state.", "r²SCAN can give a metal moments that are too large, or that the real one lacks, and can choose the wrong order."], "caution": "Some of these results are doubtful; see the notes after them.", "values": {"sites": {"Sr": {"Vzz_1e21_V_per_m2": 8.49, "asymmetry": 0.08, "isotope": "87Sr", "quadrupole_coupling_size_MHz": 62.6, "highest_NQR_line_MHz": 10.4}, "Mn": {"Vzz_1e21_V_per_m2": 1.65, "asymmetry": 0.0, "Vzz_axis": "along c", "isotope": "55Mn", "quadrupole_coupling_size_MHz": 13.1, "highest_NQR_line_MHz": 3.94}, "N": {"Vzz_1e21_V_per_m2": 0.9, "asymmetry": 0.88, "isotope": "14N", "quadrupole_coupling_size_MHz": 0.445, "highest_NQR_line_MHz": 0.432}}}, "structure": {"cell": {"a": 7.634, "c": 5.274}, "sites": [["Sr", "6h", 0.3635, 0.0889, 0.25], ["Mn", "2c", "1/3", "2/3", 0.25], ["N", "6h", 0.1203, 0.6942, 0.25]], "relaxed_in": "r²SCAN", "starting_structure": "a calculated one from the Materials Project"}, "ground_state": {"method": "r²SCAN", "program": "dft", "energy_above_hull_meV_per_atom": 0, "magnetic_order": "ferromagnetic"}, "notes_on_the_results": {"notes": ["By Löwdin's projections, Mn's d orbitals hold 5.55 electrons, and dxy + dx²−y² − (dxz + dyz)/2 − dz² is −0.69, with z along the axis of Vzz. These counts move charge from anions to cations, so they compare only between sites with like neighbours, and to about 0.03 electron. A positive imbalance makes Vzz more positive, but uneven p orbitals, which aren't counted, often outweigh it.", "At Sr and N, a coarser mesh of k-points may change the gradient by up to a quarter, or by 0.04 × 10²¹ V/m² where it is small.", "Where the asymmetry is near 1, Vzz's sign and axis say little.", "The remaining notes are on the crystal's structure and ground state.", "Learned potentials relaxed some other structures of this formula and put them higher, and DFT didn't calculate them, so one may still be lower.", "Without a U, r²SCAN may turn an insulating nitride with moments into a metal: in our tests HSE06 opened a gap of over 0.3 eV in 12 of 40 such metals."]}, "run_times": {"this_property": ["r²SCAN single point with electric field gradients, 2 runs (14 atoms, spin-polarised): 13 s (490 k-points) and 35 s (900 k-points) on 16 vCPUs (AMD EPYC).", "r²SCAN single point (14 atoms, 320 k-points, spin-polarised): 29 s on 16 vCPUs (AMD EPYC).", "Together these used 21 vCPU-minutes."]}}